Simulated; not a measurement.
{"film": "Rh", "face": "Rh(111)", "precursor": "Rh(acac)(cod)", "co_reactants": ["SiH4"], "abbreviations": {"Hacac": "acetylacetone (enol), C5H8O2", "acac": "acetylacetonate, C5H7O2", "cod": "1,5-cyclooctadiene, C8H12"}, "about": "A calculated cycle of thermal atomic layer deposition (ALD), in growth on one face of the film itself, so it says nothing of nucleation on another material. Its values are calculated, and use a measurement only where they say so. The precursor and the process may never have been tried, and volatility wasn't calculated. * marks an adsorbed species, (g) a gas and (s) a solid. Formulas show which atoms are joined, and no multiple bonds.", "caveat": "In rev-vdW-DF2's tests of this slab with Cl, CO and an adatom, a finer k-mesh than the energies' moved an energy of adsorption by up to 0.01 eV (0.6%), a wider cell (where the site was the same) by 0.04 eV (2.1%), and more held layers by 0.06 eV (3.0%), where the percentages are of those energies' mean size. The clean slab has no moment in rev-vdW-DF2, but r²SCAN+rVV10 has a magnetic state that is 3 meV an atom lower, which isn't used.", "series": ["Thermal ALD on Rh(111) with SiH4, in which the metal's precursor changes", "Thermal ALD on Rh(111) from Rh(acac)(cod), in which the co-reactant changes", "Thermal ALD from Rh(acac)(cod) and SiH4, in which the film or its face changes"], "conditions": "Rh(acac)(cod) at 10 Pa for 2 s, then SiH4 at 100 Pa for 10 s, each followed by 5 s in vacuum.", "method": {"slab": "The slab was cut from the crystal at rev-vdW-DF2's lattice (a = 3.811 Å), and is 6.6 Å thick, with its lowest 50% of atoms held.", "dft": "Plane-wave PAW DFT in our DFT code. Each adsorbed fragment and each step was calculated alone on a slab about 11 to 14 Å wide. Learned potentials proposed poses and paths, and rev-vdW-DF2 gave the structures and the adsorbates' harmonic vibrations. r²SCAN+rVV10, optB88-vdW and RPBE are single points on those. optB88-vdW is close kin to rev-vdW-DF2, so their agreement shows little. RPBE has no dispersion, and can leave a molecule unbound on those structures, which acts as a false barrier to its landing, so its kinetics means little for bulky precursors.", "network": "The steps were listed by rule: the loss of each ligand, the scissions of small fragments, chosen transfers of H and of ligands, and the ways to volatile products. A step outside that list may be faster. A metal complex or silane that any of our cycles doses is taken only in the pose in which it lands, even where a step makes it on the face. Some have a form that is lower by 0.2 to about 2 eV, so such a step can be far too slow. A larger ligand breaks down only by the one or two routes that a rough search with the learned potential PET-MAD found easiest, and takes H in one order. That choice matters: for one Ru precursor, adding other cycles' carbon fragments cut the growth 7 to 600 times, and the precursor's own deposition thousands of times.", "rates": "Harmonic transition-state theory, on the adsorbates' own modes less a saddle's lowest, with those under 50 cm⁻¹ raised to that, and ideal gases with their full entropy. There's no tunnelling, and equivalent paths count once. Diffusion and a molecule's landing in its adsorbed state are assumed to have no barrier. An atom joins or leaves a solid, with no barrier, as a bare adatom. On a flat face a lone one usually lies well above the solid, so the last ligand may leave more easily at a real step or island. A metal atom can also do so with one of the face's O, as at a kink, and in a further run with one halogen. Either can give etching, which may or may not be real. Where DFT's layers of a compound film's own elements, or of Al or Zn, gather into islands, atoms also pass straight between those and the solids, which can speed etching as well as growth, though a step's values are a lone adatom's. Other atoms first have to leave theirs.", "simulation": "Our own mean-field rate equations, with 15 sites a nm² and nothing fitted to measurements, ran from the clean face for up to 100 cycles. Residues can go on building up for thousands, so even a growth that isn't marked as still changing may later fall, or stop. By-products never return, one with a metal, Si or B but no C or H leaves no faster than its vapour pressure in that functional allows (where it isn't also a reactant, and the calculated solids and 100 Pa of O2 can make it up; RPBE's is often many powers of ten above the others', and can give false etching), and the face keeps its structure. In a cycle, residues stay on top and block the face, and a solid that their chemical potentials favour is only noted. The precursor was also run by itself, on the steps that all its cycles on this face share, and once more with its metal's carbides, nitrides, oxides and phosphides free to grow and one atomic layer of the film within reach. Any carbon of its own can also become graphite, with no barrier, in a third such run, and in no other. In those three its own O, and its N except on a nitride, are crowded as its other fragments are. No other solid has a surface of its own, so the model can miss the growth of an oxide that ends a real window. The cycles ended sooner only where they repeated exactly, or were very slow to integrate. Any others are marked as still changing if their deposit varied by over 5% plus 0.005 atoms a nm² in the last 30, unless they swing. A swing's mean can depend on the time steps. Si or B that nothing takes up stays adsorbed, so its dose limits itself by assumption. Bare foreign adatoms that are under 1e-20 a site name no solid, unless the face also holds islands of them, or bare carbon chains.", "crowding": "A fragment's binding weakens as in DFT's layers of it, or of one with the same two or more atoms other than H, and steeply beyond the densest, which a small cell can make too sharp for a large ligand. Any other, and NH3, is raised by the layer's spreading pressure times its van der Waals footprint, and if it's volatile by at most its binding. Any attraction in DFT's layers is left out, unless single atoms gather into islands. A gas with a calculated vapour pressure counts as volatile above 1e-4 Pa, a sharp switch that can itself start or stop the growth. Only this cycle's own layers lend their curves, so another cycle on this face may crowd the same fragment differently. A molecule that may lie on top of the layer takes almost no room, so one that evaporates slowly can pile up past a layer. A metal complex's saddle is raised as its reactants are, and any other by the mean of its two sides. There are no hydrogen bonds between unlike species, so NH3 and H2O are hindered too much. In 5678 of our rev-vdW-DF2 calculations of a fragment or a saddle in a layer of another, made after this rule was chosen, the mean rise was 0.52 eV, and 0.80 eV by this rule, whose mean error was 0.50 eV (77% of the rises' mean size). 40% of those layers were of O, CO, Cl or F, and 75% on pure metals. A full layer can jam, since a step's products need their whole size in it, which can give a false lack of growth. Growth can be very sensitive to those sizes: making one residue 7% smaller cut one cycle's a hundredfold, and giving fragments that differ only in H their own sizes, in place of one, moved some onsets by over 200 K, in several functionals alike. The model also assumes that H crowds only H, that bare metal atoms crowd only each other, that a co-reactant's own O, N, halogen, Si, B, Al or Zn species crowd only each other (but for O beside a halide or oxide precursor), and that all the rest crowd each other. In DFT's layers those groups do crowd each other. The assumption stands in for a real layer's defects and for reactions on top of it, so the groups' amounts can add up to more than a real face holds. One further run has a single group. Where a layer was calculated in two cells, and its lone fragment binds more strongly in the wider one than in the narrower, that gain counts as part of the crowding here, also for the fragments that take its curve, and so isn't in the printed steps."}, "checks_against_measurements": ["This model missed our pass mark against published processes (70% of each outcome right, and temperatures within 50 K, better than guessing their median and 75% in order). So did an earlier version, whose cases guided its changes. It ran at its own doses, on flat faces, and is fitted to no case, but wasn't built blind to any. Growth counted, self-limited or not, at any temperature that the paper tried, unless one foreign solid stayed favoured. The figures are rev-vdW-DF2's. Its new cases are too few for a pass. Of 6 processes that grew the metal, it grew it in 3, but all of those are just old cases with one more dose. In 6 that grew an oxide or a nitride, it grew no metal, but nothing else either. For 7 precursors, its temperatures of decomposition were a mean 219 K from the published ones (42% of the absolute temperature; +162 K with its sign), or 120 K (23%; +40 K) if their carbon can become graphite, against 85 K for guessing their median. Many of the published ones are only upper bounds, and one is disputed. On the old cases, which are no test of the changes, it grew the metal in 19 of the 24 that did (RPBE in 4, and rev-vdW-DF2 in 2 if every adsorbate crowds every other), and wrongly in 3 of the 11 that didn't. It was off by 78 K (16%; +58 K) in 18 lowest reported temperatures of growth, against 47 K for guessing, and by 267 K (50%; +255 K) in 8 of decomposition, or 126 K (24%; +37 K) with graphite, against 86 K. Temperatures outside 50 to 650 °C count as those ends, and without graphite 9 of the 15 precursors didn't decompose below 650 °C. Most of the processes that grew the metal burn the ligands of Ru, Rh or Ir, and none confirms the model's growth from a chloride, or of a silicide or an aluminide.", "Against the tabulated enthalpies of 26 whole reactions of 12 precursors (halides, carbonyls and RuO₄), for each molecule of precursor, the mean absolute error was 1.57 eV (47% of the mean size) in rev-vdW-DF2, 1.59 (47%) in r²SCAN+rVV10, 1.94 (57%) in optB88-vdW and 1.76 (52%) in RPBE. Every one was too far uphill in every method, so the methods' spread doesn't show this error. VASP repeated three of them in all but RPBE, and was a further 0.05 to 0.36 eV uphill (2% to 13% of the error). In rev-vdW-DF2, 93 differences between them of over 0.3 eV (5.1 on average) were 15% off, and 95% had the right sign. So rev-vdW-DF2 missed our pass mark (0.5 eV and 15%). For 3 that burn two precursors' ligands, the mean absolute error was 5.53 eV (8.9% of the mean size) in rev-vdW-DF2, 4.46 (7.1%) in r²SCAN+rVV10, 5.67 (9.1%) in optB88-vdW and 4.88 (7.8%) in RPBE. So rev-vdW-DF2 missed our pass mark (the same).", "Against 15 barriers of small molecules on Ru, Rh, Ir and NiAl, derived from measurements (three are those of functionals that match molecular beams, one of them RPBE), the mean absolute error was 0.41 eV (46% of the mean size) in rev-vdW-DF2, 0.50 (55%) in r²SCAN+rVV10, 0.35 (39%) in optB88-vdW and 0.16 (18%) in RPBE. On average rev-vdW-DF2 put the 7 from the gas 0.56 eV (77%) too low, the 5 splittings on the surface 0.29 eV (31%) too low and the 3 recombinations 0.28 eV (22%) too high. In rev-vdW-DF2, 29 differences between them of over 0.2 eV (0.87 on average) were 58% off, and 86% had the right sign. So rev-vdW-DF2 missed our pass mark (0.2 eV and 25%, with differences under 50% off and 85% right in sign). RPBE met it. Trends between faces are barely tested. No measured case had a halogen, a precursor or a large ligand, or was on Mo or a silicide.", "Against 9 binding energies of H, O and small molecules on Ru, Rh and Ir, derived from measurements, the mean absolute error was 0.33 eV (29% of the mean size) in rev-vdW-DF2, 0.49 (43%) in r²SCAN+rVV10, 0.33 (29%) in optB88-vdW and 0.29 (25%) in RPBE. In rev-vdW-DF2, all of them were too strong. RPBE's error is mostly that of NH₃ and two alkanes, which it binds too weakly or not at all. In rev-vdW-DF2, 7 differences between them of over 0.2 eV (0.61 on average) were 25% off, and 100% had the right sign. So rev-vdW-DF2 missed our pass mark (0.2 eV and 25%, with differences under 50% off and 85% right in sign). Trends between faces are barely tested. No measured case had a halogen, a precursor or a large ligand, or was on Mo or a compound."], "this_network": {"fragments": 93, "steps": {"with a saddle": 115, "with no saddle on their lowest proposed path": 3, "with an estimated top": 5, "dropped, since a fragment of theirs falls apart by itself": 1}, "layers": 14}, "how_steps_are_given": "Each functional's list is the reaction energy and the barrier (electronic, in eV), and log10 of the rate constant per second at 200, 300 and 400 °C. All are for the bare face, and count from reactants that lie apart, so crowding changes them. A rate is the constant times each reactant's coverage, and a landing's is for one site at its dose's pressure. The bonds and the prefactor are rev-vdW-DF2's, and the prefactor goes with the electronic barrier at 300 °C. The lists of fastest steps rank only scissions, chosen transfers and desorption, and not additions or most other reverse steps, which may be faster.", "cycle": {"simulation": "rev-vdW-DF2's at 400 °C", "outcome": "no growth of Rh, with solid Si favoured", "route": "A closed route for one unit of film, which doesn't run at any useful rate. It's pieced together from the commonest steps in any of that simulation's cycles, with a preference for taking up a co-reactant and for ordinary by-products. On balance this route takes up no SiH4.", "net": {"reaction": "Rh(acac)(cod)(g) → Rh(s) + CH2CO(g) + 5 C2H2(g) + CO(g) + 7/2 H2(g)", "electronic energy, and free energy at 200, 300 and 400 °C with each gas at 1 bar, in eV": {"rev-vdW-DF2": [15.59, 7.02, 5.53, 4.02], "r²SCAN+rVV10": [16.75, 8.18, 6.69, 5.18], "optB88-vdW": [15.23, 6.66, 5.16, 3.66], "RPBE": [13.68, 5.12, 3.62, 2.12]}, "agreement": "The functionals agree on the sign at 300 °C, where they differ by up to 3.07 eV, or 58% of its mean size.", "by_other_methods": {"about": "Enthalpy at 298 K, partly from measurement. The gases and the solid's free atoms are in each method, in Gaussians, with rev-vdW-DF2's vibrations. The atoms condense by their elements' measured enthalpies of sublimation (CRC Handbook, 2000), and a compound forms from its elements in rev-vdW-DF2. It has no spin–orbit coupling, whose lowering of a heavy atom would put deposition further downhill. No rate or simulation uses it. Against the tabulated enthalpies of 12 reductions of gaseous halides and oxides by H₂, the mean absolute error was 0.46 eV (20% of the mean size) in ωB97M-V, 0.55 (23%) in ωB97M(2) and 0.35 (15%) in CCSD(T). So ωB97M-V missed our pass mark (0.5 eV and 15%). On the 26 reactions by which the slabs' methods were checked, the mean absolute error was 0.72 eV (21% of the mean size) in ωB97M-V, 0.85 (25%) in ωB97M(2) and 0.32 (9.4%) in CCSD(T). On the 3 that burn ligands, the mean absolute error was 1.68 eV (2.7% of the mean size) in ωB97M-V, 1.68 (2.7%) in ωB97M(2) and 0.32 (2.1%) in CCSD(T) (on the 1 that gave a value). No scored case had Rh or Ir.", "enthalpy_at_25_°C_eV": {"CCSD(T)": 13.13, "ωB97M-V": 13.2, "ωB97M(2)": 13.61}}}, "doses": [{"dose": "Rh(acac)(cod)", "sum": "Rh(acac)(cod)(g) → Rh(s) + CH2CO(g) + 5 C2H2(g) + CO(g) + 7/2 H2(g)", "steps": [{"step": "Rh(acac)(cod)(g) → Rh(acac)(cod)*", "rev-vdW-DF2": [-2.69, 0.0, 3.7, 3.6, 3.6], "r²SCAN+rVV10": [-3.38, 0.0, 3.7, 3.6, 3.6], "optB88-vdW": [-2.74, 0.0, 3.7, 3.6, 3.6], "RPBE": [0.5, 0.5, -8.7, -7.8, -7.1]}, {"step": "Rh(acac)(cod)* → Rh(cod)* + acac*", "rev-vdW-DF2": [0.01, 0.35, 10.0, 10.7, 11.2], "r²SCAN+rVV10": [0.12, 0.48, 8.7, 9.6, 10.3], "optB88-vdW": [0.04, 0.36, 9.9, 10.6, 11.1], "RPBE": [-0.37, 0.08, 12.9, 13.1, 13.1], "bonds_at_the_saddle": "Rh–O 3.06 Å", "log10_prefactor": 13.8}, {"step": "Rh(cod)* → Rh(cyclo[CH2CH2CHCHCH2CHCHCH])* + H*", "rev-vdW-DF2": [0.12, 0.98, 3.3, 4.9, 6.0], "r²SCAN+rVV10": [0.09, 0.9, 4.1, 5.5, 6.6], "optB88-vdW": [0.18, 1.06, 2.4, 4.2, 5.4], "RPBE": [0.2, 1.36, -0.8, 1.5, 3.2], "bonds_at_the_saddle": "C–H 1.18 Å", "log10_prefactor": 13.5}, {"step": "Rh(cyclo[CH2CH2CHCHCH2CHCHCH])* → Rh* + cyclo[CH2CH2CHCHCH2CHCHCH]*", "note": "Its top is the highest of several saddles.", "rev-vdW-DF2": [0.19, 1.14, 1.4, 3.3, 4.5], "r²SCAN+rVV10": [-0.02, 1.01, 2.8, 4.4, 5.5], "optB88-vdW": [0.3, 1.21, 0.6, 2.6, 4.0], "RPBE": [1.02, 1.96, -7.3, -4.0, -1.6], "bonds_at_the_saddle": "Rh–C 2.02 Å", "log10_prefactor": 13.3}, {"step": "cyclo[CH2CH2CHCHCH2CHCHCH]* → cyclo[CH2CHCHCHCH2CHCHCH]* + H*", "rev-vdW-DF2": [-0.43, 0.4, 9.9, 10.5, 10.9], "r²SCAN+rVV10": [-0.5, 0.38, 10.1, 10.6, 11.0], "optB88-vdW": [-0.34, 0.5, 8.9, 9.6, 10.2], "RPBE": [-0.25, 0.55, 8.4, 9.2, 9.8], "bonds_at_the_saddle": "C–H 1.48 Å", "log10_prefactor": 14.0}, {"step": "cyclo[CH2CHCHCHCH2CHCHCH]* → cyclo[CCHCH2CHCHCHCH2CH]* + H*", "rev-vdW-DF2": [0.06, 0.55, 8.6, 9.4, 10.0], "r²SCAN+rVV10": [0.03, 0.55, 8.5, 9.3, 9.9], "optB88-vdW": [0.13, 0.62, 7.8, 8.7, 9.4], "RPBE": [0.11, 0.61, 7.9, 8.8, 9.5], "bonds_at_the_saddle": "C–H 1.62 Å", "log10_prefactor": 14.2}, {"step": "cyclo[CCHCH2CHCHCHCH2CH]* → cyclo[CCCH2CHCHCHCH2CH]* + H*", "rev-vdW-DF2": [-0.12, 0.45, 9.4, 10.1, 10.5], "r²SCAN+rVV10": [-0.14, 0.46, 9.3, 10.0, 10.4], "optB88-vdW": [-0.06, 0.51, 8.8, 9.5, 10.1], "RPBE": [-0.08, 0.5, 8.9, 9.6, 10.1], "bonds_at_the_saddle": "C–H 1.57 Å", "log10_prefactor": 14.0}, {"step": "cyclo[CCCH2CHCHCHCH2CH]* → cyclo[CCCH2CHCHCCH2CH]* + H*", "rev-vdW-DF2": [-0.08, 0.58, 8.2, 9.0, 9.6], "r²SCAN+rVV10": [-0.11, 0.59, 8.0, 8.9, 9.5], "optB88-vdW": [0.08, 0.73, 6.6, 7.7, 8.5], "RPBE": [0.13, 0.79, 6.0, 7.2, 8.1], "bonds_at_the_saddle": "C–H 1.52 Å", "log10_prefactor": 14.1}, {"step": "cyclo[CCCH2CHCHCCH2CH]* → cyclo[CCCH2CHCHCCHCH]* + H*", "rev-vdW-DF2": [-0.29, 0.53, 9.0, 9.7, 10.3], "r²SCAN+rVV10": [-0.36, 0.49, 9.4, 10.1, 10.6], "optB88-vdW": [-0.18, 0.66, 7.6, 8.6, 9.3], "RPBE": [-0.19, 0.64, 7.9, 8.8, 9.5], "bonds_at_the_saddle": "C–H 1.49 Å", "log10_prefactor": 14.4}, {"step": "cyclo[CCCH2CHCHCCHCH]* → cyclo[CCCHCHCCHCHCH]* + H*", "rev-vdW-DF2": [-0.32, 0.69, 7.0, 8.1, 8.8], "r²SCAN+rVV10": [-0.42, 0.64, 7.4, 8.4, 9.2], "optB88-vdW": [-0.28, 0.76, 6.1, 7.4, 8.3], "RPBE": [-0.28, 0.75, 6.2, 7.5, 8.3], "bonds_at_the_saddle": "C–H 1.48 Å", "log10_prefactor": 14.1}, {"step": "cyclo[CCCHCHCCHCHCH]* → CCHCHCHCCHCHC*", "rev-vdW-DF2": [-0.56, 0.98, 3.1, 4.8, 6.1], "r²SCAN+rVV10": [-0.74, 0.96, 3.2, 4.9, 6.2], "optB88-vdW": [-0.52, 1.02, 2.5, 4.4, 5.7], "RPBE": [-0.53, 1.0, 2.8, 4.6, 5.9], "bonds_at_the_saddle": "C–C 1.95 Å", "log10_prefactor": 13.4}, {"step": "acac* → CH3C(O)CHC(CH2)O* + H*", "rev-vdW-DF2": [-0.29, 0.39, 10.5, 11.1, 11.4], "r²SCAN+rVV10": [-0.41, 0.32, 11.2, 11.6, 11.9], "optB88-vdW": [-0.25, 0.46, 9.8, 10.4, 10.9], "RPBE": [-0.26, 0.43, 10.1, 10.7, 11.2], "bonds_at_the_saddle": "C–H 1.42 Å", "log10_prefactor": 14.5}, {"step": "CH3C(O)CHC(CH2)O* → CH2C(O)CHC(CH2)O* + H*", "rev-vdW-DF2": [-0.4, 0.26, 10.7, 10.9, 11.1], "r²SCAN+rVV10": [-0.52, 0.2, 11.3, 11.4, 11.6], "optB88-vdW": [-0.29, 0.39, 9.3, 9.8, 10.2], "RPBE": [-0.12, 0.52, 7.9, 8.7, 9.2], "bonds_at_the_saddle": "C–H 1.44 Å", "log10_prefactor": 13.2}, {"step": "CH2C(O)CHC(CH2)O* → CH2C(O)CHC(CH)O* + H*", "rev-vdW-DF2": [0.54, 1.13, 3.2, 5.1, 6.4], "r²SCAN+rVV10": [0.63, 1.24, 2.0, 4.1, 5.5], "optB88-vdW": [0.62, 1.2, 2.4, 4.4, 5.8], "RPBE": [0.38, 0.99, 4.7, 6.3, 7.4], "bonds_at_the_saddle": "C–H 1.58 Å", "log10_prefactor": 15.0}, {"step": "CH2C(O)CHC(CH)O* → CH2C(O)CHCO* + CH*", "rev-vdW-DF2": [-0.68, 0.52, 7.8, 8.7, 9.4], "r²SCAN+rVV10": [-0.86, 0.52, 7.8, 8.7, 9.4], "optB88-vdW": [-0.59, 0.6, 7.0, 8.1, 8.8], "RPBE": [-0.45, 0.65, 6.4, 7.6, 8.4], "bonds_at_the_saddle": "C–C 1.82 Å", "log10_prefactor": 13.3}, {"step": "CCHCHCHCCHCHC* → CHCHCHC* + CCHCHC*", "rev-vdW-DF2": [0.26, 1.37, -0.4, 2.1, 3.9], "r²SCAN+rVV10": [0.2, 1.45, -1.3, 1.3, 3.2], "optB88-vdW": [0.35, 1.34, -0.1, 2.3, 4.1], "RPBE": [0.24, 1.23, 1.1, 3.3, 4.9], "bonds_at_the_saddle": "C–C 1.98 Å", "log10_prefactor": 14.1}, {"step": "CH2C(O)CHCO* → CH2C(CH)O* + CO*", "rev-vdW-DF2": [-0.26, 0.82, 5.4, 6.9, 7.9], "r²SCAN+rVV10": [-0.28, 0.91, 4.4, 6.1, 7.3], "optB88-vdW": [-0.23, 0.81, 5.5, 7.0, 8.0], "RPBE": [-0.44, 0.6, 7.7, 8.8, 9.6], "bonds_at_the_saddle": "C–C 1.83 Å", "log10_prefactor": 14.1}, {"step": "CH2C(CH)O* → CH2C(C)O* + H*", "rev-vdW-DF2": [-0.1, 0.45, 10.3, 10.9, 11.4], "r²SCAN+rVV10": [-0.17, 0.56, 9.1, 10.0, 10.6], "optB88-vdW": [-0.02, 0.47, 10.1, 10.8, 11.3], "RPBE": [-0.04, 0.23, 12.6, 12.9, 13.1], "bonds_at_the_saddle": "C–H 1.55 Å", "log10_prefactor": 14.9}, {"step": "CH2C(C)O* → CH2CO* + C*", "rev-vdW-DF2": [-0.29, 0.55, 8.4, 9.3, 10.0], "r²SCAN+rVV10": [-0.39, 0.65, 7.3, 8.5, 9.3], "optB88-vdW": [-0.27, 0.54, 8.5, 9.4, 10.1], "RPBE": [-0.27, 0.39, 10.1, 10.8, 11.2], "bonds_at_the_saddle": "C–C 1.99 Å", "log10_prefactor": 14.2}, {"step": "CHCHCHC* → CCHCHC* + H*", "rev-vdW-DF2": [-0.25, 0.33, 10.8, 11.2, 11.5], "r²SCAN+rVV10": [-0.31, 0.3, 11.0, 11.4, 11.7], "optB88-vdW": [-0.21, 0.38, 10.2, 10.7, 11.1], "RPBE": [-0.23, 0.36, 10.4, 10.9, 11.3], "bonds_at_the_saddle": "C–H 1.57 Å", "log10_prefactor": 14.1}, {"step": "CCHCHC* → CHCHC* + C*", "times": "2", "rev-vdW-DF2": [0.54, 1.53, -2.7, 0.0, 2.0], "r²SCAN+rVV10": [0.39, 1.54, -2.8, 0.0, 1.9], "optB88-vdW": [0.56, 1.56, -3.1, -0.3, 1.7], "RPBE": [0.59, 1.58, -3.3, -0.4, 1.6], "bonds_at_the_saddle": "C–C 2.08 Å", "log10_prefactor": 13.5}, {"step": "CHCHC* → CHC* + CH*", "times": "2", "rev-vdW-DF2": [-0.07, 1.14, 2.0, 4.1, 5.5], "r²SCAN+rVV10": [-0.16, 1.19, 1.5, 3.6, 5.1], "optB88-vdW": [0.0, 1.17, 1.7, 3.8, 5.2], "RPBE": [-0.01, 1.18, 1.6, 3.7, 5.2], "bonds_at_the_saddle": "C–C 2.00 Å", "log10_prefactor": 14.1}, {"step": "CH2CO* → CH2CO(g)", "rev-vdW-DF2": [1.78, 1.78, -0.5, 2.7, 4.9], "r²SCAN+rVV10": [2.08, 2.08, -3.7, 0.0, 2.6], "optB88-vdW": [1.71, 1.71, 0.2, 3.3, 5.4], "RPBE": [0.81, 0.81, 9.8, 11.2, 12.1], "log10_prefactor": 18.3}, {"step": "CHC* + H* → C2H2*", "times": "2", "rev-vdW-DF2": [-0.27, 0.7, 6.0, 7.3, 8.3], "r²SCAN+rVV10": [-0.17, 0.75, 5.4, 6.8, 7.8], "optB88-vdW": [-0.4, 0.7, 6.0, 7.3, 8.3], "RPBE": [-0.39, 0.7, 6.0, 7.3, 8.2], "bonds_at_the_saddle": "C–H 1.61 Å", "log10_prefactor": 13.5}, {"step": "CO* → CO(g)", "rev-vdW-DF2": [2.1, 2.1, -5.7, -1.9, 0.7], "r²SCAN+rVV10": [2.3, 2.3, -7.8, -3.7, -0.8], "optB88-vdW": [2.0, 2.0, -4.6, -1.0, 1.5], "RPBE": [1.58, 1.58, -0.2, 2.7, 4.6], "log10_prefactor": 16.6}, {"step": "C* + H* → CH*", "times": "3", "rev-vdW-DF2": [-0.28, 0.74, 5.5, 6.9, 7.8], "r²SCAN+rVV10": [-0.17, 0.82, 4.7, 6.2, 7.3], "optB88-vdW": [-0.35, 0.74, 5.5, 6.9, 7.9], "RPBE": [-0.37, 0.73, 5.6, 7.0, 8.0], "bonds_at_the_saddle": "C–H 1.61 Å", "log10_prefactor": 13.4}, {"step": "2 CH* → C2H2*", "times": "3", "rev-vdW-DF2": [0.46, 1.14, 0.6, 2.8, 4.3], "r²SCAN+rVV10": [0.57, 1.21, -0.1, 2.1, 3.7], "optB88-vdW": [0.4, 1.13, 0.7, 2.9, 4.4], "RPBE": [0.4, 1.13, 0.8, 2.9, 4.4], "bonds_at_the_saddle": "C–C 2.31 Å", "log10_prefactor": 12.8}, {"step": "C2H2* → C2H2(g)", "times": "5", "rev-vdW-DF2": [2.86, 2.86, -13.0, -7.8, -4.2], "r²SCAN+rVV10": [3.15, 3.15, -16.1, -10.4, -6.4], "optB88-vdW": [2.71, 2.71, -11.5, -6.6, -3.1], "RPBE": [2.1, 2.1, -5.0, -1.2, 1.5], "log10_prefactor": 17.3}, {"step": "2 H* → H2*, with no saddle by assumption", "times": "7/2", "note": "Many starts of H2* fell apart as they relaxed on the learned potential PET-MAD, so the simulation lets it split and rejoin with no saddle, beside any path that has one. DFT didn't test that.", "reaction_energy_eV": {"rev-vdW-DF2": 0.57, "r²SCAN+rVV10": 0.62, "optB88-vdW": 0.53, "RPBE": 0.53}}, {"step": "H2* → H2(g)", "times": "7/2", "rev-vdW-DF2": [0.47, 0.47, 9.4, 10.2, 10.7], "r²SCAN+rVV10": [0.65, 0.65, 7.4, 8.6, 9.3], "optB88-vdW": [0.39, 0.39, 10.3, 10.9, 11.3], "RPBE": [0.22, 0.22, 12.0, 12.3, 12.6], "log10_prefactor": 14.3}, {"step": "Rh* → Rh(s)", "reaction_energy_eV": {"rev-vdW-DF2": -1.55, "r²SCAN+rVV10": -1.62, "optB88-vdW": -1.47, "RPBE": -1.36}}]}]}, "competing_reactions": {"fastest_steps_of_each_reactant_and_ligand": {"Rh(acac)(cod)*": [{"step": "Rh(acac)(cod)* → Rh(cod)* + acac*", "values": "as above"}, {"step": "Rh(acac)(cod)* → Rh(CH3C(O)CHC(CH2)O)(cod)* + H*", "rev-vdW-DF2": [-0.3, 0.44, 9.5, 10.1, 10.5], "r²SCAN+rVV10": [-0.43, 0.38, 10.1, 10.6, 11.0], "optB88-vdW": [-0.22, 0.55, 8.4, 9.2, 9.8], "RPBE": [-0.17, 0.55, 8.3, 9.1, 9.7], "bonds_at_the_saddle": "C–H 1.40 Å", "log10_prefactor": 14.0}, {"step": "Rh(acac)(cod)* → Rh(cyclo[CH2CH2CHCHCH2CHCHCH])(acac)* + H*", "rev-vdW-DF2": [-0.28, 0.74, 6.5, 7.6, 8.4], "r²SCAN+rVV10": [-0.43, 0.71, 6.8, 7.8, 8.6], "optB88-vdW": [-0.13, 0.89, 4.9, 6.2, 7.2], "RPBE": [0.23, 1.06, 3.1, 4.8, 6.0], "bonds_at_the_saddle": "C–H 1.54 Å", "log10_prefactor": 14.1}, {"step": "Rh(acac)(cod)* → Rh(acac)(cod)(g)", "rev-vdW-DF2": [2.69, 2.69, -8.6, -3.6, -0.1], "r²SCAN+rVV10": [3.38, 3.38, -16.0, -9.6, -5.2], "optB88-vdW": [2.74, 2.74, -9.2, -4.1, -0.5], "RPBE": [-0.5, 0.0, 13.0, 13.1, 13.1], "log10_prefactor": 20.0}], "acac*": [{"step": "acac* → CH3C(O)CHC(CH2)O* + H*", "values": "as above"}], "cod*": [{"step": "cod* → cyclo[CH2CH2CHCHCH2CHCHCH]* + H*", "rev-vdW-DF2": [-0.63, 0.23, 11.5, 11.7, 11.9], "r²SCAN+rVV10": [-0.7, 0.22, 11.5, 11.7, 11.9], "optB88-vdW": [-0.54, 0.31, 10.6, 11.0, 11.3], "RPBE": [-0.46, 0.35, 10.1, 10.6, 11.0], "bonds_at_the_saddle": "C–H 1.33 Å", "log10_prefactor": 13.7}, {"step": "cod* → cod(g)", "rev-vdW-DF2": [2.06, 2.06, -3.5, 0.4, 3.1], "r²SCAN+rVV10": [2.57, 2.57, -9.0, -4.1, -0.8], "optB88-vdW": [1.95, 1.95, -2.3, 1.3, 3.9], "RPBE": [-0.06, 0.0, 13.0, 13.1, 13.1], "log10_prefactor": 18.5}]}, "the_precursor_alone": {"about": "One dose and purge of the precursor on the clean face at 400 °C, in rev-vdW-DF2's simulation.", "gases_given_off_less_taken_up_per_nm2": {"H2(g)": 11, "CO(g)": 3.3, "Rh(acac)(cod)(g)": -1.7}, "left_on_each_nm2": {"CCHCHC*": 2.9, "CCHCHCHC*": 1.4}, "one_of_its_routes": "Rh(acac)(cod)(g) → Rh(s) + CCHCHCHC* + 3/2 CCHCHC* + 2 CO(g) + 13/2 H2(g)", "steps": [{"step": "Rh(acac)(cod)(g) → Rh(acac)(cod)*", "values": "as above"}, {"step": "Rh(acac)(cod)* → Rh(cod)* + acac*", "values": "as above"}, {"step": "Rh(cod)* → Rh(cyclo[CH2CH2CHCHCH2CHCHCH])* + H*", "values": "as above"}, {"step": "Rh(cyclo[CH2CH2CHCHCH2CHCHCH])* → Rh* + cyclo[CH2CH2CHCHCH2CHCHCH]*", "values": "as above"}, {"step": "cyclo[CH2CH2CHCHCH2CHCHCH]* → cyclo[CH2CHCHCHCH2CHCHCH]* + H*", "values": "as above"}, {"step": "cyclo[CH2CHCHCHCH2CHCHCH]* → cyclo[CCHCH2CHCHCHCH2CH]* + H*", "values": "as above"}, {"step": "cyclo[CCHCH2CHCHCHCH2CH]* → cyclo[CCCH2CHCHCHCH2CH]* + H*", "values": "as above"}, {"step": "cyclo[CCCH2CHCHCHCH2CH]* → cyclo[CCCH2CHCHCCH2CH]* + H*", "values": "as above"}, {"step": "cyclo[CCCH2CHCHCCH2CH]* → cyclo[CCCH2CHCHCCHCH]* + H*", "values": "as above"}, {"step": "cyclo[CCCH2CHCHCCHCH]* → cyclo[CCCHCHCCHCHCH]* + H*", "values": "as above"}, {"step": "cyclo[CCCHCHCCHCHCH]* → CCHCHCHCCHCHC*", "values": "as above"}, {"step": "acac* → CH3C(O)CHC(CH2)O* + H*", "values": "as above"}, {"step": "CH3C(O)CHC(CH2)O* → CH2C(O)CHC(CH2)O* + H*", "values": "as above"}, {"step": "CH2C(O)CHC(CH2)O* → CH2C(O)CHC(CH)O* + H*", "values": "as above"}, {"step": "CH2C(O)CHC(CH)O* → CH2C(O)CHCO* + CH*", "values": "as above"}, {"step": "CCHCHCHCCHCHC* → CCHCHCHC* + CHCHC*", "rev-vdW-DF2": [0.22, 1.32, 0.3, 2.7, 4.4], "r²SCAN+rVV10": [0.16, 1.37, -0.3, 2.2, 4.0], "optB88-vdW": [0.2, 1.28, 0.7, 3.0, 4.7], "RPBE": [0.06, 1.23, 1.3, 3.5, 5.1], "bonds_at_the_saddle": "C–C 2.01 Å", "log10_prefactor": 14.3}, {"step": "CH2C(O)CHCO* → CH2C(CH)O* + CO*", "values": "as above"}, {"step": "CH2C(CH)O* → CH2C(C)O* + H*", "values": "as above"}, {"step": "CH2C(C)O* → CH2CO* + C*", "values": "as above"}, {"step": "CH2CO* → CHCO* + H*", "rev-vdW-DF2": [-0.17, 0.5, 9.6, 10.3, 10.8], "r²SCAN+rVV10": [-0.14, 0.56, 8.9, 9.7, 10.3], "optB88-vdW": [-0.12, 0.55, 9.0, 9.8, 10.4], "RPBE": [-0.26, 0.4, 10.6, 11.2, 11.6], "bonds_at_the_saddle": "C–H 1.54 Å", "log10_prefactor": 14.7}, {"step": "CHCO* → CO* + CH*", "rev-vdW-DF2": [-1.19, 0.24, 11.0, 11.4, 11.7], "r²SCAN+rVV10": [-1.33, 0.2, 11.4, 11.8, 12.0], "optB88-vdW": [-1.13, 0.32, 10.1, 10.7, 11.0], "RPBE": [-1.11, 0.31, 10.2, 10.8, 11.1], "bonds_at_the_saddle": "C–C 1.59 Å", "log10_prefactor": 13.5}, {"step": "CO* → CO(g)", "times": "2", "values": "as above"}, {"step": "2 CH* → C2H2*", "times": "1/2", "values": "as above"}, {"step": "C2H2* → CHC* + H*", "times": "1/2", "rev-vdW-DF2": [0.27, 0.97, 4.6, 6.2, 7.3], "r²SCAN+rVV10": [0.17, 0.93, 5.1, 6.6, 7.7], "optB88-vdW": [0.4, 1.09, 3.3, 5.1, 6.4], "RPBE": [0.39, 1.09, 3.3, 5.1, 6.4], "bonds_at_the_saddle": "C–H 1.61 Å", "log10_prefactor": 14.7}, {"step": "CHC* + CH* → CHCHC*", "times": "1/2", "rev-vdW-DF2": [0.07, 1.21, 0.1, 2.3, 3.9], "r²SCAN+rVV10": [0.16, 1.35, -1.4, 1.2, 2.9], "optB88-vdW": [0.0, 1.17, 0.5, 2.7, 4.2], "RPBE": [0.01, 1.19, 0.3, 2.5, 4.1], "bonds_at_the_saddle": "C–C 2.00 Å", "log10_prefactor": 13.0}, {"step": "CHCHC* + CH* → CHCHCHC*", "times": "1/2", "rev-vdW-DF2": [0.0, 0.92, 3.0, 4.7, 5.9], "r²SCAN+rVV10": [0.09, 1.05, 1.6, 3.6, 5.0], "optB88-vdW": [0.0, 0.94, 2.7, 4.5, 5.7], "RPBE": [0.01, 0.95, 2.7, 4.5, 5.7], "bonds_at_the_saddle": "C–C 1.94 Å", "log10_prefactor": 12.8}, {"step": "CHCHCHC* → CCHCHC* + H*", "times": "1/2", "values": "as above"}, {"step": "CHCHC* + C* → CCHCHC*", "rev-vdW-DF2": [-0.54, 0.99, 2.3, 4.2, 5.5], "r²SCAN+rVV10": [-0.39, 1.15, 0.7, 2.8, 4.3], "optB88-vdW": [-0.56, 1.0, 2.2, 4.1, 5.4], "RPBE": [-0.59, 0.99, 2.4, 4.2, 5.5], "bonds_at_the_saddle": "C–C 2.08 Å", "log10_prefactor": 12.9}, {"step": "2 H* → H2*, with no saddle by assumption", "times": "13/2", "values": "as above"}, {"step": "H2* → H2(g)", "times": "13/2", "values": "as above"}, {"step": "Rh* → Rh(s)", "values": "as above"}]}, "by_thermodynamics": {"about": "Each reactant's most favourable overall reaction by itself or with the film, whatever its rate, among the calculated solids and this network's gases, by rev-vdW-DF2's free energy at 300 °C.", "Rh(acac)(cod)": {"reaction": "Rh(acac)(cod)(g) → Rh(s) + 29/4 C(s) + CO2(g) + 19/4 CH4(g)", "electronic energy, and free energy at 200, 300 and 400 °C with each gas at 1 bar, in eV": {"rev-vdW-DF2": [-4.42, -7.87, -8.51, -9.13], "r²SCAN+rVV10": [-4.42, -7.87, -8.51, -9.14], "optB88-vdW": [-4.48, -7.93, -8.57, -9.19], "RPBE": [-4.36, -7.81, -8.45, -9.07]}, "agreement": "The functionals agree on the sign at 300 °C, where they differ by up to 0.12 eV, or 1% of its mean size."}, "SiH4": {"reaction": "2 Rh(s) + SiH4(g) → Rh2Si(s) + 2 H2(g)", "electronic energy, and free energy at 200, 300 and 400 °C with each gas at 1 bar, in eV": {"rev-vdW-DF2": [-2.31, -2.84, -2.94, -3.04], "r²SCAN+rVV10": [-2.44, -2.97, -3.07, -3.17], "optB88-vdW": [-2.1, -2.63, -2.73, -2.83], "RPBE": [-2.12, -2.65, -2.75, -2.85]}, "agreement": "The functionals agree on the sign at 300 °C, where they differ by up to 0.34 eV, or 12% of its mean size."}}, "decomposition_in_the_gas": {"method": "Single points in Gaussian bases in our DFT code, on PBE0-D3(BJ) structures, for the single steps that a search with the learned potential OrbMol-v2 found likeliest. Saddles have transition-state theory's rates, and bonds that break without one a ceiling, from rejoining at every collision. The rates are for 10 Pa of the vapour in 100 Pa of N2, and are forward ones alone, so less is lost where the products rejoin. Surfaces, chains and routes of several steps aren't counted, and can be far faster. Against 5 measured rates of silanes' and aluminium alkyls' eliminations at high pressure, the rates were off by a mean factor of 18.1 in ωB97M-V, 19.8 in PBE0-D3(BJ) and 86.0 in r²SCAN-D4. As free-energy barriers, in ωB97M-V, 8 differences between them of over 0.2 eV (0.68 on average) were 29% off, and 100% had the right sign. So ωB97M-V missed our pass mark (tenfold, with differences under 50% off and 85% right in sign). No transition metal's rate was checked, nor the slowing at low pressure. These rates aren't in the simulation.", "Rh(acac)(cod)": {"fastest_at_400_°C": "Rh(acac)(cod) → Rh(CH3)(cod) + CH3C(O)CHCO", "doubts": ["A cyclic diene can pass its hydrogens to the metal and on to another ligand, or lose them as H2, in several steps, which the total lacks."], "log10 of a ceiling on the calculated channels' forward rate per second at 200, 300 and 400 °C": {"ωB97M-V": [-12.1, -6.2, -2.0], "PBE0-D3(BJ)": [-12.2, -6.2, -2.1], "r²SCAN-D4": [-12.0, -6.1, -1.9], "ωB97M(2)": [-13.1, -7.0, -2.7], "CCSD(T)": [-12.6, -6.6, -2.4]}}, "SiH4": {"fastest_at_400_°C": "SiH4 → SiH2 + H2", "doubts": ["This molecule is one of the check's. At 837 °C and high pressure, ωB97M-V's rate for single molecules is 7.4 times too slow."], "log10 of the calculated channels' forward rate per second at 200, 300 and 400 °C": {"ωB97M-V": [-13.9, -9.4, -6.3], "PBE0-D3(BJ)": [-14.8, -10.2, -6.9], "r²SCAN-D4": [-15.2, -10.5, -7.2], "ωB97M(2)": [-14.9, -10.2, -7.0], "CCSD(T)": [-14.4, -9.8, -6.7]}}}}, "simulated_growth": {"about": "Simulated every 25 °C. Growth is the metal's atoms a nm² in the last cycle, and counts from 0.15. It's unlimited, as in chemical vapour deposition, if it's over 30 or if a dose of the precursor by itself still deposits over a quarter as much after 200 to 1,900 s of it, on the shared steps, which lack any traps or routes that this cycle's add. That deposit may then still be changing, by tenfold or more. What one reactant deposits otherwise is named at about that share, and etching is a net loss of the metal. Such rates assume an endless supply of gas. Self-limited growth needn't be saturated, since the cycle may clear the residues that stop a reactant by itself. A window is where growth is self-limited, the metal's share of the deposit is within 9 at.% of the film's, the precursor doesn't go on depositing with its residues, and no foreign solid is named. One is named only if it's favoured at the end of every dose (in unlimited growth, of the precursor's), among the elements and the incomplete set of compounds, nearly all binary, that were calculated. The face also has to hold over one atom a nm² of each of its foreign elements, even if only in whole ligands, so a solid may be favoured within a window too. Of several, the one that gains most for each of its atoms is named, though another may be more stable. All four functionals put every checked deposition from a halide, a carbonyl or RuO4 too far uphill, by about half of its enthalpy's mean size, so a lack of growth, or etching, may be false even where they agree.", "doubt": "The precursor's carbon has no sink in the model's main runs, so any that stays shuts the face, and limits the growth by assumption. A lack of deposition by the precursor alone, or a window's upper end, is therefore no sign that it's stable. In the other limit, if its carbon can also become graphite with no barrier, which may be too easy, the precursor alone first goes on depositing at 375 °C in rev-vdW-DF2. Only bare C atoms and chains become graphite, so any other fragments can jam the face, and delay that by over 100 K.", "rev-vdW-DF2": {"outcomes": {"50 to 650 °C": "no growth of Rh, with solid Si favoured"}, "°C": [100, 150, 200, 250, 300, 350, 400], "Rh in a cycle": [0, 0, 0, 0, 0, 0, 0], "Rh from the precursor alone, with no sink for its carbon": [0, 0, 0, 0, 0, 0, 0], "Rh from the precursor alone, if its residues can form solids, and its carbon graphite, with no barrier": [0, 0, 0, 0, 0, 0, 2.6], "C left in broken ligands by its first dose": [12, 18, 19, 18, 18, 18, 18], "at_400_°C_where_the_cycles_give_no_growth": {"left_on_each_nm2": {"Si*": 17, "CCHCHC*": 4.0, "CCHCHCHC*": 0.42}}}, "r²SCAN+rVV10": {"outcomes": {"50 to 75 °C": "no growth of Rh, with solid Rh3Si4 favoured", "100 to 650 °C": "no growth of Rh, with solid Si favoured"}, "°C": [100, 150, 200, 250, 300, 350, 400], "Rh in a cycle": [0, 0, 0, 0, 0, 0, 0], "Rh from the precursor alone, with no sink for its carbon": [0, 0, 0, 0, 0, 0, 0], "Rh from the precursor alone, if its residues can form solids, and its carbon graphite, with no barrier": [0.0059, 0, 0, 0, 0, 0, 2.4], "still_changing_in_the_last_cycle": "50 °C", "C left in broken ligands by its first dose": [17, 18, 18, 18, 18, 18, 18], "at_400_°C_where_the_cycles_give_no_growth": {"left_on_each_nm2": {"Si*": 17, "CCHCHC*": 3.2, "CCHCHCHC*": 1.1}}}, "optB88-vdW": {"outcomes": {"50 to 650 °C": "no growth of Rh, with solid Si favoured"}, "°C": [100, 150, 200, 250, 300, 350, 400], "Rh in a cycle": [0, 0, 0, 0, 0, 0, 0], "Rh from the precursor alone, with no sink for its carbon": [0.018, 0, 0, 0, 0, 0, 0], "Rh from the precursor alone, if its residues can form solids, and its carbon graphite, with no barrier": [0.021, 0, 0, 0, 0, 0, 0], "C left in broken ligands by its first dose": [14, 17, 22, 21, 20, 20, 19], "at_400_°C_where_the_cycles_give_no_growth": {"left_on_each_nm2": {"Si*": 16, "CCHCHC*": 3.0, "CCHCHCHC*": 1.1, "CCHCHCHCCHCHC*": 0.14}}}, "RPBE": {"outcomes": {"50 to 100 °C": "no growth of Rh, with solid Rh3Si4 favoured", "125 to 650 °C": "no growth of Rh, with solid Si favoured"}, "°C": [100, 150, 200, 250, 300, 350, 400], "Rh in a cycle": [0, 0, 0, 0, 0, 0, 0], "Rh from the precursor alone, with no sink for its carbon": [0, 0, 0, 0, 0, 0, 0], "Rh from the precursor alone, if its residues can form solids, and its carbon graphite, with no barrier": [0, 0, 0, 0, 0, 0, 0], "C left in broken ligands by its first dose": [0, 0, 0, 0, 0, 0, 0], "at_400_°C_where_the_cycles_give_no_growth": {"left_on_each_nm2": {"Si*": 16}, "most_limiting_step": "Rh(acac)(cod)* → Rh(cod)* + acac*, in the dose and purge of Rh(acac)(cod). Its barrier on the bare face is 0.08 eV. Made ten times faster both ways, it raises the growth a few cycles later from 1.2e-06 to 2.1e-06, the most of 33 tried that pile up no residue. Over the last 20 of 200 more cycles the mean growth is 2.3e-06 with that haste, and 1.2e-06 without."}}, "rev-vdW-DF2, if every adsorbate crowds every other": {"50 to 100 °C": "no growth of Rh, with solid RhSi favoured", "125 to 650 °C": "no growth of Rh, with solid C favoured"}}, "one_simulated_cycle": {"about": "Cycle 100 of rev-vdW-DF2's simulation at 400 °C, on each nm². Only the largest amounts are given.", "doses": [{"dose": "Rh(acac)(cod)", "gases_given_off_less_taken_up": {}, "left_after_its_purge": {"Si*": 17, "CCHCHC*": 4.0, "CCHCHCHC*": 0.42}}, {"dose": "SiH4", "gases_given_off_less_taken_up": {}, "left_after_its_purge": {"Si*": 17, "CCHCHC*": 4.0, "CCHCHCHC*": 0.42}}]}, "simulated_window_up_to_400_°C": {"rev-vdW-DF2": "none", "r²SCAN+rVV10": "none", "optB88-vdW": "none", "RPBE": "none", "agreement": "No functional has one.", "rev-vdW-DF2, if every adsorbate crowds every other": "none"}}